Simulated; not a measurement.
{"step": "Mo(CO)5* → Mo(CO)4* + CO*", "face": "tetragonal MoSi₂(112)", "about": "Part of a network of reactions for the thermal atomic layer deposition of MoSi2 on itself. The slab was cut from the crystal at rev-vdW-DF2's lattice (a = 3.215, c = 7.867 Å), and is 8.3 Å thick, with its lowest 57% of atoms held and Si outermost. In rev-vdW-DF2 it had the lowest surface energy of 19 endings of 9 low-index faces that aren't polar, each in its smallest cell, at chemical potentials midway between those of the film's equilibria with its two neighbouring solids. In rev-vdW-DF2's tests of this slab with Cl, CO and an adatom, a finer k-mesh than the energies' moved an energy of adsorption by up to 0.02 eV (1.8%), a wider cell (where the site was the same) by 0.03 eV (2.3%), and more held layers by 0.09 eV (7.4%), where the percentages are of those energies' mean size. Its outer atoms shift off their symmetric places, in patterns that lie within 0.02 eV a cell of one another. The film is taken to be this form of the crystal, though it may grow in another, or be amorphous.", "method": "Plane-wave PAW DFT in our DFT code. rev-vdW-DF2 made the structures and vibrations, from starts that learned potentials proposed, and r²SCAN+rVV10, optB88-vdW and RPBE are single points on those structures. optB88-vdW is close kin to rev-vdW-DF2, so their agreement shows little, and RPBE has no dispersion, so it binds large fragments too weakly. A star marks what is adsorbed. Each fragment is alone in its cell on a clean face, where a film that grows is crowded and rough. Energies are electronic, with no zero-point energy unless they say so. The slab is Mo32Si80, with its lowest 64 atoms held, in a cell of 1.65 nm² by 27.5 Å, with a dipole correction. Its k-mesh is 2×2 shifted for structures and 2×2 shifted for energies, which are extrapolated from a Gaussian smearing of 0.2 eV. Each energy had a search for lower electronic states. rev-vdW-DF2's also tested for a magnet, and the other methods have spin only where it found one. Wavenumbers are with the slab held still, so by the reduced mass the stretch of a bond to one of its atoms is too low, by up to about half where that atom is much the lighter. Reactants and products are each at their lowest found, and apart, from runs that aren't among those timed here. Atoms count as bonded within 1.22 times the sum of their covalent radii plus 0.1 Å, and hollows of different stacking aren't told apart.", "search": "The learned potential PET-MAD began 18 scans and 40 guesses with the bonds half made, and refined the lowest, which it also tried at 24 other places. Another learned potential climbed from 32 copies of the lowest tops. DFT tried 4 of the lowest paths, and a lower one may exist. Moves between sites and conformers are taken to be faster than the step. One calculator jumped between all these structures, which is the likely cause of any warning on its trajectory's energy.", "known_errors": ["Against 15 barriers of small molecules on Ru, Rh, Ir and NiAl, derived from measurements (three are those of functionals that match molecular beams, one of them RPBE), the mean absolute error was 0.41 eV (46% of the mean size) in rev-vdW-DF2, 0.50 (55%) in r²SCAN+rVV10, 0.35 (39%) in optB88-vdW and 0.16 (18%) in RPBE. On average rev-vdW-DF2 put the 7 from the gas 0.56 eV (77%) too low, the 5 splittings on the surface 0.29 eV (31%) too low and the 3 recombinations 0.28 eV (22%) too high. In rev-vdW-DF2, 29 differences between them of over 0.2 eV (0.87 on average) were 58% off, and 86% had the right sign. So rev-vdW-DF2 missed our pass mark (0.2 eV and 25%, with differences under 50% off and 85% right in sign). RPBE met it. Trends between faces are barely tested. No measured case had a halogen, a precursor or a large ligand, or was on Mo or a silicide.", "In all 26 whole reactions that were checked against tabulated enthalpies (of metal halides, carbonyls and RuO₄), all four methods put the way from the gaseous precursor to the film too far uphill, by a mean 1.6 to 1.9 eV a molecule (47% to 57% of the mean size). Their spread doesn't show this error, and how it's shared among the steps is unknown.", "A random 162 steps were searched again on PET-MAD alone, about three times as hard and from another seed. In rev-vdW-DF2 its top was over 0.1 eV lower (about 14% of a typical barrier) in 24, and that much higher in 11. Only 10 of the lower ones were converged saddles that lead to the products, and those were at most 0.5 eV lower.", "As a test of the program alone, VASP made r²SCAN+rVV10 single points on the same structures for 1099 steps of smaller fragments without spin. Its barriers differed from our DFT code's by a mean 0.004 eV (0.6% of their mean size), and by at most 0.03."], "outcome": "The top is a saddle that was converged on DFT's forces, with a negative curvature along its mode. DFT relaxations from its two sides gave the structures before and after it. Those could stop at 0.05 eV/Å, so either may be a shelf and no true minimum.", "top_above_the_reactants_eV": {"rev-vdW-DF2": 0.38, "r²SCAN+rVV10": 0.44, "optB88-vdW": 0.47, "RPBE": 0.63, "range": "0.25 eV, 52% of their mean size (0.09 eV without RPBE)"}, "reaction_energy_eV": {"rev-vdW-DF2": -0.43, "r²SCAN+rVV10": -0.39, "optB88-vdW": -0.17, "RPBE": 0.12, "range": "0.55 eV, 198% of their mean size (0.26 eV without RPBE)", "signs": "differ, but only by RPBE's"}, "rates": {"about": "By transition-state theory, at kT/h over the highest in free energy of the top and the two sides, with no tunnelling, diffusion or count of equivalent paths. Where two fragments meet, a constant is per site, and is to be multiplied by both coverages. The adsorbate's atoms vibrate harmonically on a rigid slab, with imaginary modes and those under 50 cm⁻¹ raised to that, which understates the entropy of what is loosely bound.", "°C": [200, 300, 400], "forward": {"rev-vdW-DF2_zero_point_change_to_the_top_eV": -0.04, "rev-vdW-DF2_prefactor_over_the_top_at_300_°C_per_s": "6.7e+11", "log10_rate_constant_per_s": {"rev-vdW-DF2": [8.1, 8.8, 9.3], "r²SCAN+rVV10": [7.5, 8.3, 8.8], "optB88-vdW": [7.2, 8.0, 8.6], "RPBE": [5.5, 6.6, 7.4], "range": [2.6, 2.2, 1.9], "range_without_RPBE": [0.9, 0.8, 0.7]}}, "backward": {"rev-vdW-DF2_zero_point_change_to_the_top_eV": -0.01, "rev-vdW-DF2_prefactor_over_the_top_at_300_°C_per_s": "2.5e+13", "log10_rate_constant_per_s": {"rev-vdW-DF2": [4.7, 6.3, 7.4], "r²SCAN+rVV10": [4.6, 6.2, 7.3], "optB88-vdW": [6.6, 7.9, 8.7], "RPBE": [8.0, 9.0, 9.7], "range": [3.4, 2.8, 2.4], "range_without_RPBE": [2.0, 1.7, 1.4]}}}, "in_rev-vdW-DF2": {"apart": {"Mo(CO)5*": "Mo to 1 Si", "Mo(CO)4*": "Mo to 1 Mo and 5 Si; C to 1 Mo and 2 Si; O to 1 Si", "CO*": "C to 1 Mo"}, "along_the_path": {"before": {"eV_against_the_top_on_the_structures_mesh": -0.32, "parting_Mo1–C4_Å": 2.0, "bonded": "Mo to 1 Mo and 1 Si; C to 1 Si"}, "top": {"eV_against_the_top_on_the_structures_mesh": 0.0, "parting_Mo1–C4_Å": 2.65, "bonded": "Mo to 1 Mo and 2 Si; C to 1 Si"}, "after": {"eV_against_the_top_on_the_structures_mesh": -0.17, "parting_Mo1–C4_Å": 3.79, "bonded": "Mo to 1 Mo and 2 Si; C to 1 Si"}}, "at_the_top": {"bonds_to_the_slab_Å": {"Mo1–Si(s)": [2.62, 2.62], "Mo1–Mo(s)": [3.21], "C4–Si(s)": [1.93]}, "own_bonds_Å": {"Mo1–C2": 2.01, "C2–O3": 1.15, "Mo1–C4": 2.65, "C4–O5": 1.18, "Mo1–C6": 2.0, "C6–O7": 1.16, "Mo1–C8": 2.04, "C8–O9": 1.16, "Mo1–C10": 2.02, "C10–O11": 1.16}, "bader_charge_e": -0.78, "bader_charges_e": {"Mo1": 1.12, "C2": 0.89, "O3": -1.09, "C4": 0.38, "O5": -1.06, "C6": 0.78, "O7": -1.12, "C8": 0.77, "O9": -1.12, "C10": 0.8, "O11": -1.12}, "work_function_eV": {"clean": 4.59, "with_it": 5.05}, "d_band_centre_of_the_bonded_atoms_when_clean_eV": -0.27, "largest_move_of_a_slab_atom_Å": 0.54, "wavenumbers_cm-1": "20i 34 47 53 69 81 84 102 105 110 116 121 145 254 342 351 371 392 397 404 413 440 454 477 498 523 529 549 1782 1906 1926 1944 2013", "structure_Å": "Mo1 0.00 0.00 1.81; C2 0.06 -0.13 3.81; O3 0.06 -0.20 4.96; C4 2.10 1.61 1.98; O5 2.51 2.01 3.01; C6 -1.76 -0.89 2.13; O7 -2.77 -1.40 2.41; C8 1.74 -1.03 2.10; O9 2.70 -1.60 2.42; C10 -0.57 1.89 2.24; O11 -0.88 2.94 2.63; Mo(s) 1.22 -0.11 -1.16; Si(s) -1.14 0.86 -0.39; Si(s) -0.26 -1.97 0.10; Si(s) 2.51 1.67 0.10"}}, "notes": ["Whatever has over nine atoms other than H is in a wider cell than the rest. Each energy is taken against its own cell's clean slab."], "run_times": ["a search for a fragment's poses with the learned potential PET-MAD (123 atoms): 1,626 s on 16 vCPUs (AMD EPYC).", "a search for a step's saddles with the learned potential PET-MAD (123 atoms): 1,145 s on 16 vCPUs (AMD EPYC).", "rev-vdW-DF2 search for a saddle and its ends in our DFT code, with the learned potential PET-MAD choosing the steps, 2 runs (123 atoms): 1,039 to 2,664 s each on 16 vCPUs (AMD EPYC).", "rev-vdW-DF2 relaxation of a slab in our DFT code (112 atoms): 64 s on 16 vCPUs (AMD EPYC).", "rev-vdW-DF2 single point on a slab in our DFT code, with a search for lower electronic states, 3 runs (112 to 123 atoms): 41 to 309 s each on 16 vCPUs (AMD EPYC).", "r²SCAN+rVV10 single point on a slab in our DFT code, with a search for lower electronic states, 2 runs (112 to 123 atoms): 119 to 120 s each on 16 vCPUs (AMD EPYC).", "optB88-vdW single point on a slab in our DFT code, with a search for lower electronic states, 2 runs (112 to 123 atoms): 40 to 44 s each on 16 vCPUs (AMD EPYC).", "RPBE single point on a slab in our DFT code, with a search for lower electronic states, 2 runs (112 to 123 atoms): 36 to 37 s each on 16 vCPUs (AMD EPYC).", "searches for saddles and their ends with a learned potential, and not DFT (123 atoms): 17 s on one shared H100.", "rev-vdW-DF2 force constants of an adsorbate by finite differences in our DFT code, 2 runs (123 atoms): 732 to 985 s each on 16 vCPUs (AMD EPYC)."]}